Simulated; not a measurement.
{"formula": "MnFeSiO4", "space_group": "Pnma", "property": "relaxed structure and formation energy", "method": {"name": "r²SCAN+U (U = 1.7 eV on Mn and 2.5 eV on Fe)", "program": "dft", "known_error": "On oxides and halides with a U in our tests, it missed measured formation enthalpies by 0.03 eV per atom and volumes by 1% on average. Its competing phases and elements may have used any of our builds. Put on one zero, their energies agreed within 0.13 meV per atom in nine of ten, but about one magnetic run in fifty ended in another state."}, "notes": ["A learned potential took the relaxation's first steps, and DFT finished it. No distortion of lower symmetry was looked for, except any that an order of spins or orbitals brings, so the crystal may be unstable against one.", "The hull is built from a list of measured and predicted phases of these elements, in the same method. Most of those were relaxed by a learned potential and then loosely by DFT, which in a few left the potential's cell as it was.", "The energies of the metals with a U, and of O₂, F₂ and Cl₂, each have a shift that is fitted to measured formation enthalpies.", "A label such as O1 counts that element's sites, in the structure's order.", "The formation energy is relative to Mn's fitted energy, Fe's fitted energy, diamond Si and O₂'s fitted energy.", "In our tests on oxides, the gap in r²SCAN with a U missed measured ones by 0.5 eV on average, and was about as often too wide as too narrow.", "r²SCAN+U can choose the wrong magnetic order, or give one to a crystal that really has none."], "caution": "Some of these results are doubtful; see the notes after them.", "values": {"formation_energy_eV_per_atom": -2.371, "energy_above_hull_meV_per_atom": 0, "band_gap_eV": 2.66, "gap_is_direct": true, "least_direct_gap_eV": 2.66, "density_g_per_cm3": 4.23, "volume_Å3_per_atom": 11.37, "magnetic_order": "antiferromagnetic", "kind_of_order_is_decided_in_this_method": true, "net_moment_μB_per_formula_unit": 0.0, "dimensions_of_bonding": 3, "is_polar": false, "nearest_neighbours_Å": {"Si–O": 1.63, "Mn–O": 2.12, "Fe–O": 2.13}, "neighbours": {"Mn": "6 O at 2.12 to 2.32 Å [MnO₆ octahedron, angles 69 to 113°]", "Fe": "6 O (2 at 2.13, 2 at 2.14 and 2 at 2.23 Å) [FeO₆ octahedron, angles 72 to 108°]", "Si": "4 O (1 at 1.63, 2 at 1.64 and 1 at 1.66 Å) [SiO₄ tetrahedron, angles 103 to 115°]", "O1": "1 Si at 1.66 Å, 1 Mn at 2.13 Å and 2 Fe at 2.13 Å", "O2": "1 Si at 1.63 Å, 2 Fe at 2.14 Å and 1 Mn at 2.32 Å", "O3": "1 Si at 1.64 Å, 2 Mn at 2.12 and 2.31 Å and 1 Fe at 2.23 Å"}, "shortest_distances_of_other_pairs_Å": {"Fe–Si": 2.77, "Mn–Si": 2.9, "Fe–Fe": 3.08, "Mn–Fe": 3.35, "Si–Si": 3.74, "Mn–Mn": 3.97}, "lowest_mixture_of_other_formulas": [{"formula": "Fe2SiO4", "space_group": "Pnma", "share_of_atoms": 0.5, "formation_energy_eV_per_atom": -2.203, "structure_is_from": "the Materials Project"}, {"formula": "Mn2SiO4", "space_group": "Pnma", "share_of_atoms": 0.5, "formation_energy_eV_per_atom": -2.529, "structure_is_from": "the Materials Project"}], "energy_above_that_mixture_meV_per_atom": -5}, "measured": ["Measured: density 4.249 g/cm³ (olivine, 298 K, X-ray diffraction).", "Measured: density 4.1 g/cm³ (olivine, printed as specific gravity)."], "structure": {"cell": {"a": 10.641, "b": 6.154, "c": 4.861}, "sites": [["Mn", "4c", 0.2202, 0.25, 0.4914], ["Fe", "4a", 0, 0, 0], ["Si", "4c", 0.4062, 0.25, 0.9271], ["O", "4c", 0.0478, 0.25, 0.7141], ["O", "4c", 0.4111, 0.25, 0.2622], ["O", "8d", 0.1617, 0.5383, 0.2879]], "relaxed_in": "r²SCAN+U (U = 1.7 eV on Mn and 2.5 eV on Fe)", "before_relaxation": {"source": "a calculated one from the Open Quantum Materials Database", "space_group": "Pnma", "cell": {"a": 10.584, "b": 6.153, "c": 4.863}, "sites": [["Mn", "4c", 0.2221, 0.25, 0.4869], ["Fe", "4a", 0, 0, 0], ["Si", "4c", 0.4065, 0.25, 0.9239], ["O", "4c", 0.05, 0.25, 0.7176], ["O", "4c", 0.4107, 0.25, 0.2602], ["O", "8d", 0.162, 0.537, 0.2827]]}}, "notes_on_the_results": {"notes": ["Through its 6 O, Mn shares edges with 2 Fe and 1 Si, and corners with 4 Mn (Mn–O–Mn 127°), 4 Fe and 4 Si. Through its 6 O, Fe shares edges with 2 Mn, 2 Fe and 2 Si, and corners with 4 Mn and 2 Si. Through its 4 O, Si shares edges with 1 Mn and 2 Fe, and corners with 4 Mn and 2 Fe.", "Another structure of this formula, one from the Materials Project in space group Pnma too but with its atoms arranged differently, lies 12 meV per atom above the crystal.", "Occupations of the d shells' natural orbitals, out of 1 for each spin, with U = 2.5 eV on Fe and 1.7 eV on Mn: Mn, majority 1.00 × 3, 0.99 × 2 and minority 0.08 × 2, 0.03 × 2, 0.02; Fe, majority 1.00 × 3, 0.99 × 2 and minority 0.98, 0.12, 0.09, 0.03 × 2.", "The electrons with a U may settle in several states, and this is the lowest that a search found in this cell.", "The band gap is direct, at Γ."]}, "run_times": {"relaxation_and_ground_state": ["The learned potential PET-OMat, first guess at the structure, which DFT may not use (28 atoms): 7 s on 4 vCPUs (AMD EPYC).", "r²SCAN+U single point, 26 runs (28 atoms, spin-polarised): from 23 s (18 k-points, light settings) to 62 s (24 k-points, light settings) on 4 vCPUs (Intel Xeon), summing to 20 min.", "r²SCAN+U single point, 20 runs (spin-polarised): from 14 s (28 atoms, 24 k-points, light settings) to 2.2 min (28 atoms, 120 k-points) on 16 vCPUs (Intel Xeon), summing to 11 min.", "r²SCAN+U search for the lowest filling of the orbitals, 2 runs (28 atoms, 8 k-points, spin-polarised, light settings): 54 s to 4.6 min each on 4 vCPUs (Intel Xeon).", "r²SCAN+U relaxation, 3 runs (28 atoms, spin-polarised, 5 steps): from 32 s (36 k-points) to 2.5 min (120 k-points) on 16 vCPUs (Intel Xeon), summing to 4.5 min.", "r²SCAN+U single point with band energies, 2 runs (28 atoms, 120 k-points, spin-polarised): 49 s (bands at 25 k-points) and 82 s (bands at 88 k-points) on 16 vCPUs (Intel Xeon).", "Together these used 6.4 vCPU-hours."]}}